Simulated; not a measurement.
{"formula": "C13H10Cl5NO", "space_group": "P-1", "property": "orbital make-up of the electronic states", "method": {"name": "r²SCAN+rVV10, with Löwdin's projections of the states", "program": "our DFT code", "known_error": "In our tests on 61 crystals, our DFT code and VASP agreed within 0.05 eV on a centre and 1 point on a share nine times in ten, but another choice of orbitals often changes a share by 10 to 60% of itself, and typically moves a centre by 0.1 eV, or by 0.3 for an early metal's d and 0.7 for a metal's p."}, "notes": ["Our DFT code projects the states on free atoms' orbitals, made orthogonal by Löwdin's method, and our own script averages over energy, so counts and shares are approximate.", "A shell's centre is the mean energy of the middle 80% of its filled states, over all its element's atoms, and its marks are the means around their 10% and 90% points. Its count includes its share of the bonds, so a formally empty shell has one too.", "What a shell has below the lowest energy that is counted, as in the 2s bands of N, O and F, is left out, so its count can be short.", "Energies are from the valence-band top, and states are counted down to −12 eV. A shell may have gaps between its marks, so its centre is a mean and needn't be a level. Weight in a distant band can pull a mark far out, and the centre too.", "The shares of the highest filled and the lowest empty state are means over any states that are degenerate with them. Those within 0.3 eV can differ, since a flatter band nearby can outweigh that state.", "The rest of the states lies in shells that aren't named, such as most elements' outer s, or in no orbital, as between the atoms.", "The remaining notes are on the crystal's structure and ground state.", "In a crystal of molecules, the gap in r²SCAN+rVV10 was typically 35 to 45% narrower than by G₀W₀ in our tests."], "structure": {"cell": {"a": 7.001, "b": 8.354, "c": 12.767, "alpha": 94.16, "beta": 102.3, "gamma": 100.81}, "sites": [["C", "2i", 0.0078, 0.3075, 0.4394], ["C", "2i", 0.0356, 0.1805, 0.6028], ["C", "2i", 0.0952, 0.409, 0.3631], ["C", "2i", 0.1276, 0.276, 0.5356], ["C", "2i", 0.1956, 0.7619, 0.5828], ["C", "2i", 0.1961, 0.8524, 0.0125], ["C", "2i", 0.2332, 0.9848, 0.954], ["C", "2i", 0.229, 0.8781, 0.1248], ["C", "2i", 0.2722, 0.858, 0.5114], ["C", "2i", 0.296, 0.0363, 0.1814], ["C", "2i", 0.3058, 0.1429, 0.0085], ["C", "2i", 0.338, 0.1674, 0.1207], ["C", "2i", 0.348, 0.343, 0.5659], ["H", "2i", -0.0214, 0.4327, 0.2982], ["H", "2i", 0.1239, 0.158, 0.679], ["H", "2i", 0.1875, 0.526, 0.4047], ["H", "2i", 0.1921, 0.3448, 0.3268], ["H", "2i", 0.2957, 0.7419, 0.6557], ["H", "2i", 0.2558, 0.9822, 0.3282], ["H", "2i", 0.3814, 0.4771, 0.581], ["H", "2i", 0.4194, 0.2953, 0.6382], ["H", "2i", 0.4303, 0.9121, 0.5296], ["H", "2i", 0.4172, 0.3113, 0.5002], ["O", "2i", 0.3275, 0.0683, 0.2877], ["N", "2i", 0.1598, 0.8865, 0.419], ["Cl", "2i", 0.11, 0.6584, 0.9465], ["Cl", "2i", 0.1931, 0.9516, 0.8161], ["Cl", "2i", 0.1936, 0.7134, 0.1967], ["Cl", "2i", 0.3537, 0.3061, 0.9375], ["Cl", "2i", 0.4337, 0.3611, 0.1883]], "relaxed_in": "r²SCAN+rVV10", "starting_structure": "a measured one from the Crystallography Open Database"}, "values": {"filled_shells": {"C 2p": {"electrons_per_atom": 2.7, "centre_eV": -5.13, "lower_mark_eV": -9.3, "upper_mark_eV": -1.1}, "H 1s": {"electrons_per_atom": 0.6, "centre_eV": -5.42, "lower_mark_eV": -9.6, "upper_mark_eV": -2.8}, "O 2p": {"electrons_per_atom": 4.7, "centre_eV": -4.75, "lower_mark_eV": -9.6, "upper_mark_eV": -1.2}, "N 2p": {"electrons_per_atom": 3.4, "centre_eV": -3.98, "lower_mark_eV": -8.9, "upper_mark_eV": -1.4}, "Cl 3p": {"electrons_per_atom": 5.0, "centre_eV": -3.52, "lower_mark_eV": -6.8, "upper_mark_eV": -1.5}}, "shares_within_0.3_eV_of_the_valence_band_top_percent": {"C 2p": 54, "Cl 3p": 27, "O 2p": 17, "the rest": 2}, "shares_within_0.3_eV_of_the_conduction_band_bottom_percent": {"C 2p": 61, "Cl 3p": 12, "N 2p": 12, "H 1s": 2, "the rest": 13}, "shares_of_the_highest_filled_state_percent": {"C 2p": 54, "Cl 3p": 31, "O 2p": 12, "N 2p": 1, "the rest": 2}, "shares_of_the_lowest_empty_state_percent": {"C 2p": 60, "N 2p": 23, "H 1s": 4, "Cl 3p": 3, "the rest": 9}}, "ground_state": {"method": "r²SCAN+rVV10", "program": "our DFT code", "energy_above_hull_meV_per_atom": 269, "magnetic_order": "none"}, "run_times": {"this_property": ["Our DFT code, r²SCAN+rVV10 single point with density of states (60 atoms, 36 k-points, 315-point k-mesh for the density of states): 2.0 min on 16 vCPUs (AMD EPYC)."]}}